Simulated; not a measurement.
{"formula": "PbFeO(BO3)", "space_group": "Pnma", "property": "the elastic constants, and the bulk, shear and Young's moduli", "method": {"name": "small strains, starting from the crystal as relaxed in BLYP", "program": "our DFT code", "run_in": "BLYP", "as_run": ["Our DFT code strained the relaxed crystal, in BLYP."], "by_quantity": ["bulk modulus: BLYP, Hill's mean"], "in_general": "The cell is strained slightly along each independent direction, its atoms are relaxed, and the elastic constants are read from the stresses, in the ground state's own method and magnetic order. The moduli are Hill's means for a dense polycrystal at 0 K. They say how a perfect crystal gives at first, and nothing of when it yields or breaks. Our DFT code, VASP or ABINIT gives the forces and stresses, and our own scripts fit the constants to them. Outside our DFT code they also relax the atoms, and they correct VASP's stress for its cutoff."}, "notes": ["Our DFT code strained the relaxed crystal, in BLYP."], "caution": "Some of these results are doubtful; see the notes after them.", "structure": {"cell": {"a": 7.482, "b": 6.102, "c": 8.504}, "sites": [["Pb", "4c", 0.0915, 0.25, 0.353], ["Fe", "4a", 0, 0, 0], ["B", "4c", 0.2785, 0.25, 0.7629], ["O", "4c", 0.1817, 0.25, 0.9012], ["O", "4c", 0.4099, 0.25, 0.3881], ["O", "8d", 0.1703, 0.5528, 0.1921]], "relaxed_in": "BLYP", "starting_structure": "a measured one from the Crystallography Open Database"}, "values": {"bulk_modulus_in_GPa": 41, "shear_modulus_in_GPa": 23, "Young's_modulus_in_GPa": 58}, "notes_on_the_results": {"notes": ["Elastic constants in GPa (atoms relaxed under strains of about 1%, x along a and y in the plane of a and b): C₁₁ = 30.8, C₁₂ = 27.0, C₁₃ = 41.8, C₂₂ = 149, C₂₃ = 54.0, C₃₃ = 79.9, C₄₄ = 49.5, C₅₅ = 38.6, C₆₆ = 30.8.", "A polycrystal, by Hill's mean: bulk modulus 40.8 GPa, shear modulus 22.9 GPa, Young's modulus 57.8 GPa, Poisson's ratio 0.26. The crystal is so anisotropic that the mean is only a rough guide, since Reuss's and Voigt's bounds put the bulk modulus between 25.5 and 56.1 GPa and the shear modulus between 12.9 and 32.9 GPa."]}, "run_times": {"this_calculation": ["Our DFT code, BLYP relaxation in a fixed cell for the elastic constants, 7 runs (28 atoms, 560 k-points, spin-polarised): from 6.1 min (3 steps) to 18 min (7 steps) on 16 vCPUs, summing to 81 min.", "Our DFT code, BLYP single point for the elastic constants (28 atoms, 560 k-points, spin-polarised): 85 s on 16 vCPUs (AMD EPYC).", "Together these used 22 vCPU-hours."]}}